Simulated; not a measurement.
{"formula": "KMo2O2F9", "space_group": "P2/c", "property": "refractive index and optical absorption", "method": {"name": "r²SCAN+rVV10 by independent particles, moved to HSE06's gap, without excitons, local fields, phonons or spin–orbit coupling", "program": "dft", "known_error": "In our tests on 54 crystals with direct gaps over 1.2 eV, it missed the refractive index measured below the gap by 3% on average, while Abbe numbers were about a quarter too high, and absorption near the edge was often only half the measured."}, "notes": ["Local fields would lower the index and the absorption most for light polarised perpendicular to its layers. In our tests on four layered semiconductors, that index less the one within the layers was 0.2 to 0.6 too high, so a large birefringence may be half the real one, and a small one many times too small or of the wrong sign.", "The onsets share the error of HSE06's gap. In our tests on 35 oxides of early transition metals to which it gave over 4 eV, HSE06's gap was always wider than the measured one, mostly an edge of absorption, by 1.0 eV on average.", "Coordinates of k are in the reciprocal axes of the conventional cell.", "The remaining notes are on the crystal's structure and ground state.", "In a wide-gap oxide of Ti, V, Nb, Ta, Mo or W, the gap in r²SCAN+rVV10 is typically 0 to 15% below the measured edge of absorption, by our tests."], "structure": {"cell": {"a": 5.377, "b": 4.974, "c": 14.894, "beta": 105.19}, "sites": [["K", "2e", 0, 0.1536, 0.25], ["Mo", "4g", 0.36, 0.264, 0.6098], ["O", "4g", 0.251, 0.3918, 0.504], ["F", "2f", 0.5, 0.9012, 0.25], ["F", "4g", 0.1058, 0.3888, 0.6647], ["F", "4g", 0.1832, 0.0624, 0.0938], ["F", "4g", 0.3499, 0.0827, 0.9042], ["F", "4g", 0.4301, 0.4525, 0.3345]], "relaxed_in": "r²SCAN+rVV10", "starting_structure": "a guess, made by putting other elements into another crystal's structure, and relaxing or resizing it with learned potentials"}, "values": {"refractive_index_at_long_wavelengths": 1.71, "electronic_permittivity": 2.93, "refractive_index_at_589_nm": 1.74, "refractive_index_at_589_nm_by_polarisation": {"at 7° from a": 1.69, "along b": 1.71, "nearly perpendicular to the ab plane": 1.81}, "birefringence_at_long_wavelengths": 0.114, "birefringence_at_589_nm": 0.121, "abbe_number": 37, "onset_of_direct_absorption_at_1_per_μm_eV": 5.47, "onset_above_band_gap_eV": 0.09, "onset_of_direct_absorption_at_10_per_μm_eV": 6.27, "direct_absorption_at_589_nm_per_μm": 0, "efficiency_of_an_ideal_solar_cell_0.5_μm_thick_by_direct_absorption_percent": 0.0}, "ground_state": {"method": "r²SCAN+rVV10", "program": "dft", "energy_above_hull_meV_per_atom": 0, "magnetic_order": "none"}, "notes_on_the_results": {"notes": ["Every transition is moved up by 1.34 eV, which makes the least direct gap 5.38 eV, as in HSE06. That is also its band gap.", "The transition across r²SCAN+rVV10's least direct gap, at the zone-boundary point k = (0, 0.5, 0), is weak: its Kane energy 2|p|²/m is 0.02 eV, as a mean over polarisations. Several states lie at each end, and the Kane energy is summed over those at one end. The first transition at that point whose mean Kane energy is 1 eV or more lies 1.19 eV higher.", "Some polarisation reaches 1 per μm at 5.43 eV, and at 5.57 eV all of them do, a spread of 0.14 eV. The first polarisation lies at 15° from a and the last at 44° from c, 76° apart.", "Up to 12 eV, the mean ε₂, smoothed by 0.1 eV, has peaks of 6.4 at 7.1 eV, 0.83 at 9.9 eV, 4.4 at 10.7 eV and 4.7 at 11.6 eV."]}, "run_times": {"this_property": ["HSE06 single point with band energies (28 atoms, 18 k-points, bands at 6 k-points): 39 s on 16 vCPUs (Intel Xeon).", "r²SCAN+rVV10 single point with independent-particle optics (28 atoms, 50 k-points, 215 bands, k·p interpolation between the k-points): 55 s on 16 vCPUs (Intel Xeon).", "r²SCAN+rVV10 single point with independent-particle optics (28 atoms, 50 k-points, 1 k-point for the optics, 68 empty bands): 31 s on 16 vCPUs (Intel Xeon).", "Together these used 33 vCPU-minutes."]}}